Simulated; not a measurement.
{"formula": "Sr2TmTaO6", "space_group": "P2_1/c", "property": "infrared spectrum", "method": {"name": "r²SCAN, from the harmonic vibrations at Γ and the Born charges", "program": "our DFT code", "known_error": "In our tests of r²SCAN on 200 measured infrared and Raman lines of 41 crystals, half of the frequencies were within 1.6% and nine in ten within 7%, soft ones worst, but no intensity was compared with a measurement; none of those tests used our PAW files with 4f in the core."}, "notes": ["By symmetry, the optical modes are 12Ag + 12Bg, seen in Raman spectra alone; and 17Au + 16Bu, seen in infrared spectra alone.", "Only a few kinds of bond are examined in naming a mode's motion, so it may also stretch others.", "The lines are at their harmonic, transverse frequencies. Stability away from Γ wasn't calculated. Intensities are areas, averaged over directions and for a mole of the formula as it's written. A relative one has the largest as 100, and is null where symmetry forbids the line. Brackets give the direction of the field that is absorbed. Only the main shares of the kinetic energy are given.", "The values leave out spin–orbit coupling.", "The remaining notes are on the crystal's structure and ground state.", "Tm is calculated as trivalent, with its 4f electrons held in the core, so their moment and levels are left out. Its PAW file is pslibrary's, regenerated with an added f projector that was set by agreement with VASP.", "Tm's empty 4f level may really lie below the conduction band, and narrow the gap.", "The gap in r²SCAN is usually too narrow, unless a real 4f level lies inside it.", "The ground state's values with spin–orbit coupling are our DFT code's without it, plus the changes that VASP finds in r²SCAN, since our DFT code can't add it with our PAW files that hold 4f electrons in the core."], "caution": "Some of these results are doubtful; see the notes after them.", "structure": {"cell": {"a": 5.78, "b": 5.832, "c": 10.015, "beta": 125.1}, "sites": [["Sr", "4e", 0.2569, 0.0323, 0.7498], ["Tm", "2a", 0, 0, 0], ["Ta", "2d", 0.5, 0, 0.5], ["O", "4e", 0.188, 0.0195, 0.263], ["O", "4e", 0.2655, 0.7021, 0.0384], ["O", "4e", 0.3409, 0.2262, 0.0409]], "relaxed_in": "r²SCAN", "starting_structure": "a measured one from the Crystallography Open Database"}, "values": {"infrared_active_lines": 33, "strongest_line_cm-1": 257, "its_intensity_km_per_mol": 1298, "total_intensity_km_per_mol": 10730, "highest_polar_longitudinal_frequency_cm-1": 707, "lines": [{"frequency_cm-1": 84, "symmetry": "Au (∥ b)", "relative_intensity": 0, "raman_active": false, "kinetic_energy": "Ta 31%, Tm 29%, Sr 26%"}, {"frequency_cm-1": 91, "symmetry": "Bu (⊥ b)", "relative_intensity": 3, "raman_active": false, "kinetic_energy": "Sr 52%, Tm 41%"}, {"frequency_cm-1": 94, "symmetry": "Bu (⊥ b)", "relative_intensity": 2, "raman_active": false, "kinetic_energy": "Ta 53%, Sr 21%"}, {"frequency_cm-1": 97, "symmetry": "Au (∥ b)", "relative_intensity": 4, "raman_active": false, "kinetic_energy": "Sr 63%, Tm 17%, Ta 16%"}, {"frequency_cm-1": 100, "symmetry": "Ag", "relative_intensity": null, "raman_active": true, "kinetic_energy": "Sr 68%, O 32%"}, {"frequency_cm-1": 109, "symmetry": "Au (∥ b)", "relative_intensity": 0, "raman_active": false, "kinetic_energy": "Tm 52%, Ta 40%"}, {"frequency_cm-1": 110, "symmetry": "Ag", "relative_intensity": null, "raman_active": true, "kinetic_energy": "Sr 68%, O 32%"}, {"frequency_cm-1": 112, "symmetry": "Au (∥ b)", "relative_intensity": 0, "raman_active": false, "kinetic_energy": "Sr 67%, Tm 19%"}, {"frequency_cm-1": 118, "symmetry": "Bg", "relative_intensity": null, "raman_active": true, "kinetic_energy": "Sr 95%"}, {"frequency_cm-1": 124, "symmetry": "Bu (⊥ b)", "relative_intensity": 20, "raman_active": false, "kinetic_energy": "Sr 61%, O 17%"}, {"frequency_cm-1": 130, "symmetry": "Ag", "relative_intensity": null, "raman_active": true, "kinetic_energy": "Sr 95%"}, {"frequency_cm-1": 135, "symmetry": "Au (∥ b)", "relative_intensity": 16, "raman_active": false, "kinetic_energy": "Sr 67%"}, {"frequency_cm-1": 138, "symmetry": "Bg", "relative_intensity": null, "raman_active": true, "kinetic_energy": "Sr 81%, O 19%"}, {"frequency_cm-1": 141, "symmetry": "Bu (⊥ b)", "relative_intensity": 8, "raman_active": false, "kinetic_energy": "Sr 62%, Tm 15%"}, {"frequency_cm-1": 146, "symmetry": "Bg", "relative_intensity": null, "raman_active": true, "kinetic_energy": "O 86%"}, {"frequency_cm-1": 150, "symmetry": "Bg", "relative_intensity": null, "raman_active": true, "kinetic_energy": "O 81%, Sr 19%"}, {"frequency_cm-1": 159, "symmetry": "Bg", "relative_intensity": null, "raman_active": true, "kinetic_energy": "Sr 81%, O 19%"}, {"frequency_cm-1": 162, "symmetry": "Au (∥ b)", "relative_intensity": 12, "raman_active": false, "kinetic_energy": "Tm 39%, Ta 33%, O 24%"}, {"frequency_cm-1": 175, "symmetry": "Ag", "relative_intensity": null, "raman_active": true, "kinetic_energy": "Sr 61%, O 39%"}, {"frequency_cm-1": 178, "symmetry": "Bu (⊥ b)", "relative_intensity": 49, "raman_active": false, "kinetic_energy": "Tm 58%, O 29%"}, {"frequency_cm-1": 178, "symmetry": "Bu (⊥ b)", "relative_intensity": 59, "raman_active": false, "kinetic_energy": "Tm 49%, O 34%, Ta 16%"}, {"frequency_cm-1": 185, "symmetry": "Bu (⊥ b)", "relative_intensity": 1, "raman_active": false, "kinetic_energy": "Tm 30%, O 30%, Sr 23%"}, {"frequency_cm-1": 185, "symmetry": "Au (∥ b)", "relative_intensity": 32, "raman_active": false, "kinetic_energy": "Tm 54%, O 29%, Ta 17%"}, {"frequency_cm-1": 194, "symmetry": "Au (∥ b)", "relative_intensity": 6, "raman_active": false, "kinetic_energy": "O 61%, Tm 22%"}, {"frequency_cm-1": 225, "symmetry": "Au (∥ b)", "relative_intensity": 3, "raman_active": false, "kinetic_energy": "O 76%, Ta 16%"}, {"frequency_cm-1": 232, "symmetry": "Au (∥ b)", "relative_intensity": 0, "raman_active": false, "kinetic_energy": "O 64%, Sr 16%"}, {"frequency_cm-1": 232, "symmetry": "Bu (⊥ b)", "relative_intensity": 17, "raman_active": false, "kinetic_energy": "O 64%, Ta 28%"}, {"frequency_cm-1": 234, "symmetry": "Ag", "relative_intensity": null, "raman_active": true, "kinetic_energy": "O 96%"}, {"frequency_cm-1": 244, "symmetry": "Bu (⊥ b)", "relative_intensity": 25, "raman_active": false, "kinetic_energy": "O 63%, Ta 30%"}, {"frequency_cm-1": 257, "symmetry": "Au (∥ b)", "relative_intensity": 100, "raman_active": false, "kinetic_energy": "O 57%, Ta 37%"}, {"frequency_cm-1": 262, "symmetry": "Ag", "relative_intensity": null, "raman_active": true, "kinetic_energy": "O 97%"}, {"frequency_cm-1": 282, "symmetry": "Au (∥ b)", "relative_intensity": 0, "raman_active": false, "kinetic_energy": "O 81%"}, {"frequency_cm-1": 283, "symmetry": "Bu (⊥ b)", "relative_intensity": 72, "raman_active": false, "kinetic_energy": "O 67%, Ta 22%"}, {"frequency_cm-1": 284, "symmetry": "Bg", "relative_intensity": null, "raman_active": true, "kinetic_energy": "O 93%"}, {"frequency_cm-1": 295, "symmetry": "Bu (⊥ b)", "relative_intensity": 72, "raman_active": false, "kinetic_energy": "O 78%, Ta 15%"}, {"frequency_cm-1": 309, "symmetry": "Bu (⊥ b)", "relative_intensity": 42, "raman_active": false, "kinetic_energy": "O 83%"}, {"frequency_cm-1": 346, "symmetry": "Bu (⊥ b)", "relative_intensity": 0, "raman_active": false, "kinetic_energy": "O 81%"}, {"frequency_cm-1": 346, "symmetry": "Ag", "relative_intensity": null, "raman_active": true, "kinetic_energy": "O 99%"}, {"frequency_cm-1": 360, "symmetry": "Au (∥ b)", "relative_intensity": 1, "raman_active": false, "kinetic_energy": "O 80%"}, {"frequency_cm-1": 377, "symmetry": "Bg", "relative_intensity": null, "raman_active": true, "kinetic_energy": "O 99%"}, {"frequency_cm-1": 408, "symmetry": "Bg", "relative_intensity": null, "raman_active": true, "kinetic_energy": "O 99%"}, {"frequency_cm-1": 421, "symmetry": "Ag", "relative_intensity": null, "raman_active": true, "kinetic_energy": "O 100%"}, {"frequency_cm-1": 427, "symmetry": "Ag", "relative_intensity": null, "raman_active": true, "kinetic_energy": "O 100%"}, {"frequency_cm-1": 432, "symmetry": "Au (∥ b)", "relative_intensity": 2, "raman_active": false, "kinetic_energy": "O 87%"}, {"frequency_cm-1": 453, "symmetry": "Bg", "relative_intensity": null, "raman_active": true, "kinetic_energy": "O 100%"}, {"frequency_cm-1": 514, "symmetry": "Bu (⊥ b)", "relative_intensity": 4, "raman_active": false, "kinetic_energy": "O 98%", "motion": "stretches Ta–O"}, {"frequency_cm-1": 521, "symmetry": "Au (∥ b)", "relative_intensity": 0, "raman_active": false, "kinetic_energy": "O 96%", "motion": "stretches Ta–O"}, {"frequency_cm-1": 524, "symmetry": "Au (∥ b)", "relative_intensity": 91, "raman_active": false, "kinetic_energy": "O 98%", "motion": "stretches Ta–O"}, {"frequency_cm-1": 533, "symmetry": "Bu (⊥ b)", "relative_intensity": 93, "raman_active": false, "kinetic_energy": "O 99%", "motion": "stretches Ta–O"}, {"frequency_cm-1": 534, "symmetry": "Au (∥ b)", "relative_intensity": 8, "raman_active": false, "kinetic_energy": "O 97%", "motion": "stretches Ta–O"}, {"frequency_cm-1": 541, "symmetry": "Bu (⊥ b)", "relative_intensity": 84, "raman_active": false, "kinetic_energy": "O 99%", "motion": "stretches Ta–O"}, {"frequency_cm-1": 585, "symmetry": "Ag", "relative_intensity": null, "raman_active": true, "kinetic_energy": "O 100%", "motion": "stretches Ta–O"}, {"frequency_cm-1": 586, "symmetry": "Bg", "relative_intensity": null, "raman_active": true, "kinetic_energy": "O 100%", "motion": "stretches Ta–O"}, {"frequency_cm-1": 592, "symmetry": "Ag", "relative_intensity": null, "raman_active": true, "kinetic_energy": "O 100%", "motion": "stretches Ta–O"}, {"frequency_cm-1": 725, "symmetry": "Bg", "relative_intensity": null, "raman_active": true, "kinetic_energy": "O 99%", "motion": "stretches Ta–O"}, {"frequency_cm-1": 798, "symmetry": "Bg", "relative_intensity": null, "raman_active": true, "kinetic_energy": "O 100%", "motion": "stretches Ta–O"}, {"frequency_cm-1": 814, "symmetry": "Ag", "relative_intensity": null, "raman_active": true, "kinetic_energy": "O 100%", "motion": "stretches Ta–O"}]}, "ground_state": {"method": "r²SCAN", "program": "our DFT code", "energy_above_hull_meV_per_atom": 0, "magnetic_order_without_4f_moments": "none"}, "notes_on_the_results": {"notes": ["The second strongest line, at 533 cm⁻¹, is 93% as strong as the strongest, so a small error could make them change places.", "The Born charges, as means over directions and each element's atoms, are 2.48 for Sr, 4.46 for Tm, 6.55 for Ta and −2.66 for O. A line's dipole needn't follow from the mean Born charges, since their principal values run from −4.33 to −1.74 for O.", "The remaining notes are on the crystal's structure and ground state.", "Learned potentials relaxed some other structures of this formula and put them higher, and DFT didn't calculate them, so one may still be lower."]}, "run_times": {"this_property": ["Our DFT code, r²SCAN DFPT Γ-point phonons, permittivity and Born charges with their ground state (20 atoms, 36 k-points, 144-point k-mesh for the field's response in a reduced basis): 8.0 min on 16 vCPUs (AMD EPYC)."]}}